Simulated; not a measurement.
{"formula": "C15H14N2O6", "space_group": "P-1", "property": "band gap", "method": {"name": "HSE06, without phonons or spin–orbit coupling, but for the values that name the coupling", "program": "dft", "known_error": ""}, "notes": ["Coordinates of k are in the reciprocal axes of the conventional cell."], "values": {"band_gap_eV": 3.03, "gap_type": "direct", "valence_top_at": "zone-boundary point k = (0, 0.5, 0)", "conduction_bottom_at": "zone-boundary point k = (0, 0.5, 0)", "least_direct_gap_eV": 3.03, "band_gap_with_spin_orbit_eV": 3.03}, "structure": {"cell": {"a": 7.126, "b": 8.954, "c": 10.992, "alpha": 73.4, "beta": 80, "gamma": 74.29}, "sites": [["C", "2i", 0.0131, 0.2152, 0.3863], ["C", "2i", 0.0684, 0.7107, 0.5159], ["C", "2i", 0.0751, 0.881, 0.653], ["C", "2i", 0.2317, 0.8391, 0.0357], ["C", "2i", 0.2491, 0.7352, 0.4526], ["C", "2i", 0.2481, 0.6178, 0.2756], ["C", "2i", 0.2545, 0.9041, 0.5889], ["C", "2i", 0.2617, 0.4069, 0.8864], ["C", "2i", 0.3407, 0.8332, 0.4893], ["C", "2i", 0.3973, 0.2386, 0.9234], ["C", "2i", 0.4002, 0.5677, 0.1718], ["C", "2i", 0.4019, 0.471, 0.774], ["C", "2i", 0.4204, 0.7145, 0.0542], ["C", "2i", 0.4275, 0.187, 0.7976], ["C", "2i", 0.4529, 0.3444, 0.6955], ["H", "2i", -0.0071, 0.6367, 0.4904], ["H", "2i", 0.0042, 0.9374, 0.7292], ["H", "2i", 0.0053, 0.9071, 0.9453], ["H", "2i", 0.1221, 0.4074, 0.8582], ["H", "2i", 0.1527, 0.219, 0.7658], ["H", "2i", 0.2318, 0.4717, 0.9608], ["H", "2i", 0.3262, 0.9782, 0.6184], ["H", "2i", 0.345, 0.1528, 1.0052], ["H", "2i", 0.3571, 0.5942, 0.7187], ["H", "2i", 0.3655, 0.4717, 0.1443], ["H", "2i", 0.3626, 0.3722, 0.6176], ["H", "2i", 0.4431, 0.9104, 0.2073], ["H", "2i", 0.4576, 0.6696, 0.9686], ["H", "2i", 0.4811, 0.8522, 0.4408], ["O", "2i", 0.0723, 0.6241, 0.2845], ["O", "2i", 0.1264, 0.8164, 0.959], ["O", "2i", 0.1789, 0.9482, 0.0905], ["O", "2i", 0.2583, 0.2082, 0.2191], ["O", "2i", 0.2682, 0.1312, 0.7806], ["O", "2i", 0.3036, 0.2856, 0.379], ["N", "2i", 0.2045, 0.2383, 0.3236], ["N", "2i", 0.3411, 0.661, 0.3546]], "relaxed_in": "r²SCAN+rVV10", "starting_structure": "a measured one from the Crystallography Open Database"}, "ground_state": {"method": "r²SCAN+rVV10", "program": "dft", "energy_above_hull_meV_per_atom": 288, "band_gap_eV": 2.13, "magnetic_order": "none"}, "notes_on_the_results": {"notes": ["Spin–orbit coupling doesn't change the gap in r²SCAN on this structure, and so is taken not to change HSE06's."]}, "run_times": {"this_property": ["HSE06 single point with band energies (74 atoms, 18 k-points, bands at 6 k-points): 43 s on 32 vCPUs (Intel Xeon).", "r²SCAN single point, 2 runs (74 atoms): 12 s (18 k-points) and 34 s (72 k-points) on 16 vCPUs (Intel Xeon).", "r²SCAN single point with band energies, 3 runs (74 atoms, 18 k-points): from 15 s (bands at 30 k-points) to 37 s (bands at 45 k-points) on 16 vCPUs (Intel Xeon), summing to 87 s.", "r²SCAN+SOC single point with band energies (74 atoms, 18 k-points, with a search for the band edges over many further k-points): 53 s on 16 vCPUs (Intel Xeon).", "Together these used 73 vCPU-minutes.", "Of these, the runs added for a study of the band edges with spin–orbit coupling (methods run: r²SCAN, r²SCAN+SOC) used 50 vCPU-minutes.", "A calculation may also rest on runs that weren't added for it."]}}